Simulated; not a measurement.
{"property": "capture of carriers at a defect's level", "host": "bulk hexagonal BN", "formula": "BN", "space_group": "P6_3/mmc", "defect": "a vacancy of B", "symbol": "v_B", "level": "(-2/-3)", "method": "Every value is calculated by DFT, and not measured, in our plane-wave PAW DFT code. Each is under its method's name: the screened hybrid HSE06; DD-r²SCAN, which is r²SCAN with a share of 1/ε∞ = 0.262 of unscreened exact exchange; the middle-range hybrid HISS; or plain r²SCAN, whose gap is too narrow. The cell has 168 sites, on the measured lattice (Wyckoff, Crystal Structures, volume 1, 1963), with one mean-value k-point and smooth cutoffs centred on 480 eV (HSE06 and HISS) and 510 eV (DD-r²SCAN and r²SCAN). Each charge's start came from a search of many sites, shapes and spins in r²SCAN and HSE06, on an earlier build. HSE06 relaxed those starts. To find two states that a downhill path joins, one charge's structure is then given the other charge and relaxed. Each method relaxed both states at those spins, and followed each along the line through the minima, with closed shells kept unpolarised. Lower electronic states were searched for at both minima's structures, and not at the other points. The points take a looser SCF tolerance than the default, which moved a test's energy by under 0.2 meV. Where the carrier leaves its orbital on the defect, the difference of the two curves is extended as a straight line. Levels have Kumagai and Oba's correction (Phys. Rev. B 89, 195205), and count from that method's own band edges. The ions beyond the cell are added, as a second vibration that a point charge displaces, to the relaxation energies, Huang–Rhys factors, light, barriers and cross-sections. Cross-sections follow Alkauskas, Yan and Van de Walle (Phys. Rev. B 90, 075202), on each method's anharmonic curves. All take HSE06's electron–phonon coupling with the bands within 26 meV of the edge, uncorrected for the cell's charge, and a point charge's Sommerfeld factor at HSE06's harmonic mean mass. That analysis is by our own code. There is no spin–orbit coupling, dispersion term, vibrational entropy or narrowing of the gap by vibrations.", "lab_check": {"result": "This kind missed most of the marks that were set before it was compared with measurements. Only its levels passed. The figures are HSE06's, mostly for Si, Ge and GaN, and no gate oxide or silicon nitride was checked.", "levels": "Passed in HSE06 and DD-r²SCAN, and missed in the other two. 55 of 57 were found, and missed by 0.13 eV on average (10% of the gap), and by up to 0.67. DD-r²SCAN's missed by 0.13, HISS's by 0.18 and r²SCAN's by 0.28. Differences within a host missed by 0.14 eV, which is 90% of their mean size, though those over 0.2 eV had the right sign in 93% of pairs. The only three in oxides (Ga₂O₃ and ZnO) were all about 0.4 eV too shallow (34 to 71% of their depth). HSE06's gaps of GaN and AlN are 8% too narrow, and the other hybrids' 5 to 16% too wide. Oxides' gaps may be further off.", "relaxation_energies": "Missed. 20 were too large by 0.17 eV on average (53% of the measured mean), as an offset and not a factor, and the other hybrids' were larger still. In GaN about 0.07 eV of that comes from how the measured ones are defined. Changes within a host were good to 28%, and those over 0.1 eV had the right sign in 96% of pairs. Ten phonon energies were 37% too low, largely as they leave out the ions beyond the cell.", "light": "Missed. All 16 energies were too low, by 0.45 eV on average (17%; DD-r²SCAN's missed by 12% and HISS's by 11%) and by up to 1.3 in ZnO, though changes over 0.2 eV within a host all had the right sign. Ten widths in GaN were within 11% on average, but their order was unreliable.", "cross_sections": "Missed badly. 30 of 44 got a value. The 16 that release under three times their relaxation energy were off by a median factor of 10, and by up to 10⁵. The other 14 were off by a median factor of about 6,000, and by up to 10¹⁰ or more, nearly all too low, as were all 7 at attractive centres.", "barriers": "Missed. The cross-sections' own had a value for only 11, which missed by 0.02 eV on average, or as much as their size. Of the 16 classical barriers on the curves, 8 were under 0.1 eV, and the rest were 0.12 to 2.3 eV. So a high barrier or a small cross-section here doesn't show that the real capture is slow."}, "known_error": "A random sample, of 69 levels of 25 defects, was repeated in HSE06 in a cell about twice as large, at one k-point. In gaps over 2 eV the levels moved by 0.3% of the gap on average, the relaxation energies by 1.5% of their mean and the barriers by 5% of theirs. In narrower gaps those were 1.3%, 7% and 27%, the last mostly in a few cases. Cross-sections typically moved under twofold, but at worst by over 10⁵ (in Ge). By the later, fuller set of those repeats, about one in nine distances between the minima, and one in seven Huang–Rhys factors, moved by 10% or more. Searching 26 crossings in all coordinates changed their barriers by about 20% of their mean, and lowered 5 by over 0.1 eV. In a small cell, VASP's HSE06 repeated 172 sums of the two relaxation energies to 0.3% of their mean in the wider gaps, and to 0.5% in the narrower. In one more it ended in another electronic state, and was 55% higher. A barrier that rests on an extended curve is rough. Searching 61 defects again, with three times the random moves, found a lower state at 7 of their 183 stable charges (4%).", "definitions": "Q is the mass-weighted distance along the straight line from the higher charge's minimum (x = 0) to the lower's (x = 1). A charge's relaxation energy is its energy at the other's structure above its own minimum. Its phonon energy is from the cell's curvature along Q about that minimum, and its Huang–Rhys factor counts the phonons in its relaxation. A barrier on the curves is the least classical energy at which the two states meet, with the carrier at its band's edge. Tunnelling or a crossing off the line can make a real activation energy far lower, and a repulsive centre's field adds to it. Marcus's is (released − λ)²/4λ, for the mean relaxation energy λ, where the two are within twofold. A capture is inverted if it releases more than the final charge's relaxation energy. Light's energies are vertical ones, between the level and that band's edge. They're given where they lie in the gap and both charges keep the carrier on the defect, and don't show that it glows. A width is at half height, for a Gaussian. It takes one vibration along the line for all those in the cell, and so is narrower than they would give wherever soft and stiff ones both take part. A cross-section is for direct capture by many phonons alone, into one final structure, and is the coefficient over √(3kT/m), with the density-of-states mass. It leaves out capture through excited or hydrogen-like states, other vibrations, Auger capture and light, so a real one can be far larger. The carrier is taken to be in its band, though many oxides trap holes by themselves. A host's atom between the sites, with an empty site beside it, has sometimes just swung aside by about 1 Å, with its bonds whole. A small v is a vacancy.", "notes_with_values_in_HSE06_unless_they_name_another_method": ["Some of these results are doubtful; see the notes after them."], "band_gap_eV": {"HSE06": 5.54, "DD-r²SCAN": 6.74, "HISS": 6.26, "r²SCAN": 4.79}, "level_above_valence_band_eV": {"HSE06": 4.98, "DD-r²SCAN": 5.6, "HISS": 5.37, "r²SCAN": 4.56}, "distance_between_the_minima_u½Å": {"HSE06": 2.17, "DD-r²SCAN": 1.94, "HISS": 1.86, "r²SCAN": 2.43}, "longest_move_of_an_atom_Å": {"HSE06": 0.35, "DD-r²SCAN": 0.32, "HISS": 0.31, "r²SCAN": 0.38}, "part_of_each_relaxation_energy_from_ions_beyond_the_cell_eV": 0.12, "states": [{"charge": -2, "net_spin_μB": 1, "structure_in_HSE06": "One N lies between the sites, with 3 B at 1.43 to 1.61 Å. A 3-fold site of N is empty, 1.04 Å from the N. A 3-fold site of B is empty, 2.00 Å from the N. The two empty sites are 1.45 Å apart.", "relaxation_energy_eV": {"HSE06": 0.65, "DD-r²SCAN": 0.65, "HISS": 0.64, "r²SCAN": 0.67}, "phonon_energy_meV": {"HSE06": 32, "DD-r²SCAN": 36, "HISS": 37, "r²SCAN": 29}, "Huang_Rhys_factor": {"HSE06": 17.0, "DD-r²SCAN": 16.0, "HISS": 15.0, "r²SCAN": 19.0}}, {"charge": -3, "net_spin_μB": 0, "structure_in_HSE06": "One N lies between the sites, with 3 B at 1.44 to 1.59 Å. A 3-fold site of N is empty, 1.04 Å from the N. A 3-fold site of B is empty, 2.01 Å from the N. The two empty sites are 1.45 Å apart.", "relaxation_energy_eV": {"HSE06": 0.54, "DD-r²SCAN": 0.56, "HISS": 0.56, "r²SCAN": 0.54}, "phonon_energy_meV": {"HSE06": 29, "DD-r²SCAN": 33, "HISS": 34, "r²SCAN": 28}, "Huang_Rhys_factor": {"HSE06": 15.0, "DD-r²SCAN": 14.0, "HISS": 14.0, "r²SCAN": 16.0}}], "electron_capture": {"reaction": "v_B(-2) + e⁻ → v_B(-3)", "centre": "repulsive", "energy_released_eV": {"HSE06": 0.56, "DD-r²SCAN": 1.14, "HISS": 0.89, "r²SCAN": 0.23}, "barrier_on_the_curves_eV": {"HSE06": 0.0, "HISS": 0.07, "r²SCAN": 0.06}, "Marcus's_barrier_eV": {"HSE06": 0.0, "DD-r²SCAN": 0.12, "HISS": 0.04, "r²SCAN": 0.06}, "emitted_light_eV": {"DD-r²SCAN": 0.58, "HISS": 0.33}, "its_width_at_0_K_eV": {"DD-r²SCAN": 0.43}, "absorbed_light_that_frees_the_carrier_eV": {"HSE06": 1.22, "DD-r²SCAN": 1.79, "HISS": 1.53, "r²SCAN": 0.89}, "doubts_on_the_cross_section": "A point charge overstates the repulsion of so heavy or weakly screened a carrier.", "direct_multiphonon_cross_section_at_300_K_cm²": {"HSE06": 6.4e-23, "DD-r²SCAN": 2.1e-24, "HISS": 1.4e-23, "r²SCAN": 1.1e-23}, "its_range_among_the_hybrids_in_decades": 1.5, "in_HSE06": {"coupling_eV_per_u½Å": 0.017, "coupling_taken_at": "v_B(-3)", "Sommerfeld_factor_at_300_K": 1.5e-08, "coefficient_at_300_K_cm³_per_s": 6.9e-16, "cross_section_cm²": {"150 K": "under 1e-24", "450 K": 7.9e-22}, "its_activation_energy_near_300_K_eV": 0.17}}, "hole_capture": {"reaction": "v_B(-3) + h⁺ → v_B(-2)", "centre": "attractive", "energy_released_eV": {"HSE06": 4.98, "DD-r²SCAN": 5.6, "HISS": 5.37, "r²SCAN": 4.56}, "barrier_rests_on_an_extended_curve_in": "HSE06, DD-r²SCAN, HISS and r²SCAN", "barrier_on_the_curves_eV": {"HSE06": "over 2.5", "DD-r²SCAN": "over 2.5", "HISS": "over 2.5", "r²SCAN": "over 2.5"}, "Marcus's_barrier_eV": {"HSE06": "over 2.5", "DD-r²SCAN": "over 2.5", "HISS": "over 2.5", "r²SCAN": "over 2.5"}, "emitted_light_eV": {"HSE06": 4.33, "DD-r²SCAN": 4.95, "HISS": 4.73, "r²SCAN": 3.89}, "its_width_at_0_K_eV": {"HSE06": 0.46, "DD-r²SCAN": 0.47, "HISS": 0.47, "r²SCAN": 0.45}, "absorbed_light_that_frees_the_carrier_eV": {"HSE06": 5.52, "DD-r²SCAN": 6.15, "HISS": 5.93}, "doubts_on_the_cross_section": "In HSE06 the capture releases over three times its relaxation energy, where one vibration gives far too little, and other routes usually take over. An attractive centre often captures much faster through its hydrogen-like states.", "direct_multiphonon_cross_section_at_300_K_cm²": {"HSE06": "under 1e-24", "DD-r²SCAN": "under 1e-24", "HISS": "under 1e-24", "r²SCAN": "under 1e-24"}, "in_HSE06": {"coupling_eV_per_u½Å": 0.025, "coupling_taken_at": "v_B(-2)", "Sommerfeld_factor_at_300_K": 110.0}}, "agreement_between_methods": {"the_level_lies": {"in the gap's upper half": "HSE06, DD-r²SCAN, HISS and r²SCAN"}, "the_lower_barrier_on_the_curves_is": {"the electron's": "HSE06, DD-r²SCAN, HISS and r²SCAN"}, "the_electron's_capture_is": {"inverted": "HSE06, DD-r²SCAN and HISS", "not inverted": "r²SCAN"}, "the_hole's_capture_is": {"inverted": "HSE06, DD-r²SCAN, HISS and r²SCAN"}, "range_of_λ_among_the_hybrids_as_percent_of_its_mean": 1}, "atoms_in_HSE06": {"orbital_that_takes_the_carrier": "By Löwdin's projections at x = 0.5 and one k-point, which can make like atoms differ, it has 42% on N3 (mostly p) and 40% on N2 (mostly p), and 1% on the half of the atoms that is furthest from the defect.", "bonds_and_near_distances_that_change_most_Å_from_-2_to_-3": ["N3–N2 2.538 → 2.736", "N1–N2 2.968 → 3.104", "N1–N3 2.968 → 2.910", "B5–N3 1.399 → 1.358", "B6–N6 1.454 → 1.489", "N4–B4 1.468 → 1.503", "N5–B5 1.469 → 1.503", "B4–N2 1.399 → 1.364", "B7–N6 1.454 → 1.486"], "shortest_distances_between_a_vacancy's_neighbours_Å": ["N–N 2.54 → 2.74 (2.50 in the perfect crystal)", "N–N 2.97 → 2.91 (2.50 in the perfect crystal)", "N–N 2.97 → 3.10 (2.50 in the perfect crystal)"], "columns": "atom | place at x = 0, in Å from the defect's middle | move to x = 1, in Å | moments at x = 0 and 1, in μB | Bader charges likewise", "nearest_atoms": ["N1 | 0.00 -0.68 -0.66 | 0.00 -0.01 0.00 | 0.00 0.00 | -2.25 -2.24", "B1 | 1.21 -1.18 -0.10 | 0.00 0.02 0.04 | 0.00 0.00 | 2.29 2.28", "B2 | -1.21 -1.18 -0.10 | -0.02 0.02 -0.01 | 0.00 0.00 | 2.29 2.28", "N2 | 1.27 1.81 0.35 | 0.06 -0.03 0.34 | 0.41 0.00 | -1.89 -2.20", "N3 | -1.27 1.81 0.34 | -0.06 -0.01 -0.31 | 0.41 0.00 | -1.89 -2.20", "B3 | 0.00 -0.40 -2.25 | 0.01 0.00 0.02 | 0.00 0.00 | 2.28 2.28", "B4 | 2.43 1.04 0.23 | 0.02 0.04 0.13 | 0.03 0.00 | 2.27 2.26", "B5 | -2.43 1.04 0.23 | -0.05 0.04 -0.12 | 0.03 0.00 | 2.27 2.26", "B6 | 1.24 3.20 0.36 | 0.02 -0.06 0.12 | 0.01 0.00 | 2.28 2.26", "N4 | 2.46 -0.42 0.10 | 0.01 0.01 0.05 | 0.00 0.00 | -2.28 -2.28", "B7 | -1.24 3.20 0.36 | -0.04 -0.04 -0.09 | 0.01 0.00 | 2.28 2.27", "N5 | -2.46 -0.42 0.10 | -0.04 0.00 -0.06 | 0.00 0.00 | -2.28 -2.28", "N6 | 0.00 3.96 0.38 | -0.01 -0.04 0.03 | 0.01 0.00 | -2.29 -2.29"]}, "curves_in_HSE06": {"columns": "x | Q in u½Å | the cell's energy in eV above its own minimum, of v_B(-2) | of v_B(-3). Brackets mark a point that the curve leaves out, as one charge's electrons are changing their state there or before it, and a dash one that wasn't obtained.", "points": ["-1.94 | -4.21 | 2.609 | (3.392)", "-1.45 | -3.15 | 1.413 | 2.253", "-0.98 | -2.12 | 0.616 | 1.456", "-0.50 | -1.08 | 0.152 | 0.870", "0.00 | 0.00 | 0.000 | 0.419", "0.25 | 0.54 | 0.036 | 0.245", "0.50 | 1.08 | 0.140 | 0.113", "0.75 | 1.63 | 0.307 | 0.029", "1.00 | 2.17 | 0.535 | 0.000", "1.55 | 3.36 | 1.243 | 0.158", "2.06 | 4.46 | 2.159 | 0.626", "2.54 | 5.51 | (3.290) | 1.428", "3.02 | 6.54 | – | 2.632"]}, "host_crystal": {"primitive_cell_Å": ["2.5040 0.0000 0.0000", "-1.2520 2.1685 0.0000", "0.0000 0.0000 6.6610"], "supercell_matrix": [[-2, 3, -1], [-2, 3, 1], [5, 3, -1]], "nearest_image_Å": 12.8, "means_over_directions_in_r²SCAN": {"optical_permittivity": 3.82, "static_permittivity": 5.16, "mean_longitudinal_optical_phonon_meV": 189}, "masses_of_one_band_and_valley_in_HSE06": {"electron": {"density_of_states": 1.2, "harmonic_mean": 0.63}, "hole": {"density_of_states": 2.4, "harmonic_mean": 1.3}}}, "notes_on_the_results": {"notes_with_values_in_HSE06_unless_they_name_another_method": ["This v_B(-3) lies 0.30 eV above the lowest that was found at that charge, and so is metastable. The level between the two charges' lowest states is at 4.68 eV from the valence band's edge.", "In HSE06, DD-r²SCAN, HISS and r²SCAN the charge correction of v_B(-3) is large or fits poorly, so the level is less sure."]}, "run_times": ["HSE06 relaxation and search for lower electronic states in our DFT code, 4 runs (167 atoms): 14 to 29 s each on one H100.", "HSE06 in our DFT code: both charges' relaxations, the points of both curves, and the searches for lower electronic states (167 atoms): 99 s on one H100.", "HSE06 relaxation of the perfect supercell, and band edges in the primitive cell, in our DFT code (168 atoms): 11 s on one H200.", "HSE06 electron–phonon couplings with the band edges in our DFT code (167 atoms): 143 s on one H100.", "DD-r²SCAN in our DFT code: both charges' relaxations, the points of both curves, and the searches for lower electronic states (167 atoms): 129 s on one H100.", "DD-r²SCAN relaxation of the perfect supercell, and band edges in the primitive cell, in our DFT code (168 atoms): 18 s on one H200.", "HISS in our DFT code: both charges' relaxations, the points of both curves, and the searches for lower electronic states (167 atoms): 142 s on one H100.", "HISS relaxation of the perfect supercell, and band edges in the primitive cell, in our DFT code (168 atoms): 29 s on one H100.", "r²SCAN in our DFT code: both charges' relaxations, the points of both curves, and the searches for lower electronic states (167 atoms): 415 s on 32 vCPUs (AMD EPYC 9755).", "r²SCAN relaxation of the perfect supercell, and band edges in the primitive cell, in our DFT code (168 atoms): 11 s on 32 vCPUs (AMD EPYC)."]}